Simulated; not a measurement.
{"formula": "Mg2Si", "space_group": "Fm-3m", "property": "the electronic and static permittivities, Born charges and optical vibrations at Γ", "method": {"name": "a repeat of the dielectric response, starting from the crystal as relaxed in r²SCAN", "program": "VASP 6.6.1", "run_in": "r²SCAN", "the_first_calculation_was_run_in": "r²SCAN", "as_run": ["VASP calculated the response to a field from finite fields, and the vibrations at Γ from displacements in r²SCAN, for the crystal as our DFT code relaxed it."], "by_quantity": ["birefringence: r²SCAN, of the electrons alone, at long wavelengths; in size", "refractive index: r²SCAN, of the electrons alone, at long wavelengths"], "the_first_calculation_in_general": "Perturbation theory gives the electronic permittivity and, except in most magnets, the Born charges. Where it can't take the ground state's functional, another stands in. Harmonic vibrations give the ions' part. Against measurements, r²SCAN's electronic permittivity was typically 5% off (HSE06's 2%), at worst 31% high or 66% low, and the top frequency 3%. Across 120 crystals, r²SCAN's static permittivity was typically 4% off below 20, and 21% above. Our DFT code gives the electrons' response and force constants. A repeat uses VASP. Our own scripts take slopes where runs give only forces or Berry phases, impose symmetry and sum rules, find the modes, and apply Gonze and Lee's formulas.", "caveats": ["VASP's response to a field is on a fixed k-mesh, and unlike our DFT code's has no test of its own error."]}, "notes": ["VASP calculated the response to a field from finite fields, and the vibrations at Γ from displacements in r²SCAN, for the crystal as our DFT code relaxed it.", "VASP's response to a field is on a fixed k-mesh, and unlike our DFT code's has no test of its own error. We set its finite fields up to 2.5 times as strong as those from which VASP warns of tunnelling."], "structure": {"cell": {"a": 6.338}, "sites": [["Mg", "8c", 0.25, 0.25, 0.25], ["Si", "4a", 0, 0, 0]], "relaxed_in": "r²SCAN", "starting_structure": "a measured one from the Crystallography Open Database"}, "values": {"electronic_permittivity": 12.39, "static_permittivity": 19.3, "refractive_index": 3.52, "birefringence": 0, "lowest_optical_vibration_at_Γ_in_cm⁻¹": 264, "highest_vibration_at_Γ_without_the_longitudinal_shift_in_cm⁻¹": 283, "highest_vibration_at_Γ_with_the_longitudinal_shift_in_cm⁻¹": 354}, "notes_on_the_results": {"notes": ["Electronic permittivity ε∞, with the ions held: 12.39. Well below the gap and above the vibrations, the mean gives a refractive index of 3.520.", "Born charges in e, as means over directions: Mg +1.79, Si −3.59.", "Static permittivity, with the ions free and the cell held: 19.3. The ions' part comes from the vibration at 283 cm⁻¹, whose kinetic energy is 63% Si and 37% Mg.", "Optical vibrations at Γ, without the longitudinal shift, in cm⁻¹: 264 (×3), 283* (×3). Those marked * are infrared-active. The lowest one's kinetic energy is 100% Mg, and the highest one's 63% Si and 37% Mg. With the field that a long polar wave brings, the highest frequency in any direction is 354 cm⁻¹."]}, "run_times": {"this_calculation": ["VASP, r²SCAN finite-field permittivity and Born charges with their ground state (3 atoms, 7×7×7 k-mesh): 12 min on 16 vCPUs (AMD EPYC).", "VASP, r²SCAN forces in one displaced cell for Γ phonons, 2 runs (3 atoms, 6×6×6 k-mesh): 13 to 16 s each on 16 vCPUs (AMD EPYC).", "Together these used 3.3 vCPU-hours."]}}